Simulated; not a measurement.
{"material": "LaNi2In", "space_group": "Pmma (51)", "method": "Plane-wave PAW DFT in our DFT code, on a perfect, fully ordered crystal, which may really be disordered, or stable only at another pressure or temperature. The main method, r²SCAN, relaxed it at 0 K within its space group, and searched its primitive cell for a lower electronic or magnetic state. Its Fermi surface is in r²SCAN, PBEsol, LAK (the meta-GGA of Lebeda, Aschebrock and Kümmel), HSE06 and r²SCAN with spin–orbit coupling, all from that structure and any moments, with no further search. Spin–orbit coupling is left out unless it's named. The interpolated bands were cut into sheets at a row of energies, for a thermal mean at 295 K, and Chambers's formula was summed over the electrons' semiclassical orbits on them, without magnetic breakdown. Except in any section on phonons, the scattering isn't calculated. Every state is assumed to have either the same mean free path λ or the same relaxation time, whose size then cancels from the weak-field Hall coefficient. In r²SCAN with spin–orbit coupling the sheets are the program's coarser ones, since the run with the usual ones failed. The Hall tensors for assumed scattering in r²SCAN with spin–orbit coupling, at 295 K, and any bands' parts of them, come instead from further runs, in which our own code summed the weak-field limit of Chambers's formula over the sheets' triangles, with no orbits. Those sheets were cut at the usual accuracy.", "definitions": "The Hall tensor R is that of E = (R B) × J, and is negative for electrons. Its mean is a third of its trace. The Hall density is 1/|eR|, from that mean, and counts the carriers only for a single round pocket. ρλ is the resistivity times an equal path, and its mean is that of the mean conductivity. The Hall mobility is the size of the mean R over the mean resistivity, so in an anisotropic metal it mixes directions. It's left out where the anisotropy is extreme, or puts it above the mobility for every choice of axes. The ballistic conductance is per area of the named plane. x lies along a, y in the plane of a and b, and z at right angles to both.", "tests": "Our tests, as shares of a Hall tensor's largest component (or of 0.5e-10 m³/C, if that is more), for assumed scattering: in the main method, finer meshes and sheets moved about 4,000 metals' tensors at 0 K by a median 0.3%, about one in 100 by over 10%, and the worst by 56%. Our own sum over the triangles stands in for the orbits where the usual sheets failed, where ρλ differs over tenfold between directions, or where the tensors at 0 and 295 K lie very far apart. In PBEsol, VASP with BoltzTraP2 repeated 131 cells of up to 8 atoms within a median 2.5% for equal paths and 5% for equal times, though a tenth were over about 20% off, and the worst 73%. The finer settings moved the mean transverse magnetoresistance at 100 T nm by a median 0.3% of itself and up to 20%, where it's over 0.001%. HSE06's k-mesh is twice as coarse as the others', and neither it nor the phonons' meshes were tested.", "lab_check": "Our Hall coefficients missed their lab check, which was fixed beforehand for equal paths. In 15 nonmagnetic compounds at room temperature, two of them silicides and none an aluminide, the main method's differed from the measured ones by a median 59%, with one sign wrong, and 5 of 14 elements' signs were wrong too. For equal times the compounds' differed by 57%, with no sign wrong. With the phonons' own scattering they differed by 39%, with no sign wrong, in the 14 that gave a value. Most of the measurements are of films or were read off figures, and three doubtful ones were left out. Other studies of three of our worst misses, which we looked for only afterwards, differ from those used by up to tenfold and lie nearer to ours, so these figures may overstate our errors up to twofold.", "doubts": ["Some of these results are doubtful; see the notes after them."], "with_the_phonons'_scattering": "Its phonons weren't calculated, so its stability is unchecked too.", "Hall_coefficient_at_295_K_for_assumed_scattering_1e-10_m3_C": {"r²SCAN": {"equal_mean_free_paths": {"field along a": 1.37, "field along b": -2.43, "field along c": -0.403, "mean": -0.487}, "equal_relaxation_times": {"field along a": 1.8, "field along b": -5.33, "field along c": -0.16, "mean": -1.23}}, "PBEsol": {"equal_mean_free_paths": {"field along a": 1.55, "field along b": -2.44, "field along c": 0.047, "mean": -0.28}, "equal_relaxation_times": {"field along a": 1.79, "field along b": -5.64, "field along c": -0.225, "mean": -1.36}}, "LAK": {"equal_mean_free_paths": {"field along a": 1.52, "field along b": -1.97, "field along c": -0.283, "mean": -0.244}, "equal_relaxation_times": {"field along a": 1.89, "field along b": -4.91, "field along c": 0.093, "mean": -0.976}}, "HSE06": {"equal_mean_free_paths": {"field along a": 0.506, "field along b": -4.0, "field along c": -1.08, "mean": -1.53}, "equal_relaxation_times": {"field along a": 0.842, "field along b": -6.31, "field along c": -0.163, "mean": -1.88}}, "r²SCAN with spin–orbit coupling": {"equal_mean_free_paths": {"field along a": 1.95, "field along b": -2.92, "field along c": -0.509, "mean": -0.496}, "equal_relaxation_times": {"field along a": 2.06, "field along b": -6.12, "field along c": -0.058, "mean": -1.38}}}, "its_mean_for_equal_paths": {"sign": "All 5 methods with a value have it negative, though they share that assumption.", "range_across_methods_1e-10_m3_C": 1.29, "as_percent_of_their_mean_size": 210.0}, "from_that_mean": {"r²SCAN": {"sign": "as of electrons", "Hall_density_1e22_per_cm3": 12.8, "Hall_density_per_atom": 2.48, "Hall_mobility_for_each_nm_of_path_cm2_V_s": 0.278}, "PBEsol": {"sign": "as of electrons", "Hall_density_1e22_per_cm3": 22.3, "Hall_density_per_atom": 4.31, "Hall_mobility_for_each_nm_of_path_cm2_V_s": 0.159}, "LAK": {"sign": "as of electrons", "Hall_density_1e22_per_cm3": 25.5, "Hall_density_per_atom": 4.94, "Hall_mobility_for_each_nm_of_path_cm2_V_s": 0.141}, "HSE06": {"sign": "as of electrons", "Hall_density_1e22_per_cm3": 4.09, "Hall_density_per_atom": 0.791, "Hall_mobility_for_each_nm_of_path_cm2_V_s": 0.854}, "r²SCAN with spin–orbit coupling": {"sign": "as of electrons", "Hall_density_1e22_per_cm3": 12.6, "Hall_density_per_atom": 2.44, "Hall_mobility_for_each_nm_of_path_cm2_V_s": 0.277}}, "by_band_in_r²SCAN_for_equal_paths": {"about": "The bands near the Fermi level, upwards in energy, but for those with next to no part. Two that a screw axis sticks together on a face of the zone count as one.", "bands": [{"percent_of_the_conductivity": 52.9, "part_of_the_mean_Hall_coefficient_1e-10_m3_C": 4.44}, {"percent_of_the_conductivity": 47.1, "part_of_the_mean_Hall_coefficient_1e-10_m3_C": -4.93}]}, "magnetoresistance": {"about": "The rise of the resistivity in a field, in % and to no finer than 0.001, for equal paths. It depends only on the field times the path. A mean is over fields and currents along x, y and z. These values have no lab check.", "transverse_mean": {"r²SCAN": {"100 T nm": 2.2, "1000 T nm": 54.0}, "PBEsol": {"100 T nm": 2.3, "1000 T nm": 54.0}, "LAK": {"100 T nm": 2.3, "1000 T nm": 54.0}, "HSE06": {"100 T nm": 2.2, "1000 T nm": 52.0}, "r²SCAN with spin–orbit coupling": {"100 T nm": 2.3, "1000 T nm": 56.0}}, "longitudinal_mean": {"r²SCAN": {"100 T nm": 1.1, "1000 T nm": 19.0}, "PBEsol": {"100 T nm": 1.1, "1000 T nm": 20.0}, "LAK": {"100 T nm": 1.0, "1000 T nm": 19.0}, "HSE06": {"100 T nm": 1.1, "1000 T nm": 20.0}, "r²SCAN with spin–orbit coupling": {"100 T nm": 0.91, "1000 T nm": 17.0}}, "in_r²SCAN_at_100_T_nm": {"field along x": {"current along x": 1.0, "current along y": 1.8, "current along z": 2.4}, "field along y": {"current along x": 2.2, "current along y": 1.1, "current along z": 2.4}, "field along z": {"current along x": 2.5, "current along y": 2.0, "current along z": 1.1}}}, "Fermi_surface": {"r²SCAN": {"rho_lambda_1e-16_ohm_m2": {"along a": 16.8, "along b": 15.7, "along c": 20.8, "mean": 17.5}, "mean_speed_1e5_m_s": 4.62, "ballistic_conductance_1e15_S_m2": {"(001)": 0.374, "(100)": 0.454, "(010)": 0.442, "(110)": 0.451, "(101)": 0.411, "(011)": 0.45, "(111)": 0.44}}, "PBEsol": {"rho_lambda_1e-16_ohm_m2": {"along a": 16.7, "along b": 16.0, "along c": 21.2, "mean": 17.7}, "mean_speed_1e5_m_s": 4.42, "ballistic_conductance_1e15_S_m2": {"(001)": 0.368, "(100)": 0.453, "(010)": 0.435, "(110)": 0.448, "(101)": 0.408, "(011)": 0.442, "(111)": 0.436}}, "LAK": {"rho_lambda_1e-16_ohm_m2": {"along a": 16.4, "along b": 15.3, "along c": 21.2, "mean": 17.3}, "mean_speed_1e5_m_s": 4.6, "ballistic_conductance_1e15_S_m2": {"(001)": 0.371, "(100)": 0.462, "(010)": 0.451, "(110)": 0.459, "(101)": 0.415, "(011)": 0.457, "(111)": 0.446}}, "HSE06": {"rho_lambda_1e-16_ohm_m2": {"along a": 18.1, "along b": 15.2, "along c": 21.5, "mean": 17.9}, "mean_speed_1e5_m_s": 5.91, "ballistic_conductance_1e15_S_m2": {"(001)": 0.36, "(100)": 0.426, "(010)": 0.443, "(110)": 0.449, "(101)": 0.389, "(011)": 0.452, "(111)": 0.437}}, "r²SCAN with spin–orbit coupling": {"rho_lambda_1e-16_ohm_m2": {"along a": 17.5, "along b": 15.7, "along c": 21.4, "mean": 17.9}, "mean_speed_1e5_m_s": 4.51, "ballistic_conductance_1e15_S_m2": {"(001)": 0.363, "(100)": 0.437, "(010)": 0.438, "(110)": 0.442, "(101)": 0.398, "(011)": 0.444, "(111)": 0.431}}}, "at_0_K": {"Hall_coefficient_1e-10_m3_C": {"r²SCAN": {"equal_mean_free_paths": {"field along a": 1.97, "field along b": -2.47, "field along c": -0.59, "mean": -0.362}, "equal_relaxation_times": {"field along a": 1.58, "field along b": -5.43, "field along c": -0.454, "mean": -1.43}}}, "largest_change_of_a_component_with_finer_meshes_and_sheets_in_r²SCAN": {"equal_mean_free_paths": {"1e-10_m3_C": 0.007, "percent_of_the_largest_component": 0.3}, "equal_relaxation_times": {"1e-10_m3_C": 0.006, "percent_of_the_largest_component": 0.1}}}, "copper_calculated_likewise": {"Hall_coefficient_at_295_K_1e-10_m3_C": {"with_the_phonons'_scattering": {"r²SCAN": -0.399, "PBEsol": -0.389, "RPBE": -0.477}, "equal_mean_free_paths": {"r²SCAN": -0.357, "PBEsol": -0.358, "LAK": -0.35, "HSE06": -0.375}, "equal_relaxation_times": {"r²SCAN": -0.452, "PBEsol": -0.453, "LAK": -0.444, "HSE06": -0.472}}, "transverse_magnetoresistance_at_100_T_nm_percent": {"r²SCAN": 0.027, "PBEsol": 0.027, "LAK": 0.027, "HSE06": 0.028}}, "structure_in_r²SCAN": {"conventional_cell": {"lengths_A": [5.2668, 4.1071, 7.1577], "angles_deg": [90.0, 90.0, 90.0]}, "primitive_vectors_A": [[5.2668, 0.0, 0.0], [0.0, 4.1071, 0.0], [0.0, 0.0, 7.1577]], "fractional_sites": [["La", 0.25, 0.0, 0.2724], ["La", 0.75, 0.0, 0.7276], ["Ni", 0.0, 0.5, 0.0], ["Ni", 0.5, 0.5, 0.0], ["Ni", 0.25, 0.0, 0.8954], ["Ni", 0.75, 0.0, 0.1046], ["In", 0.25, 0.5, 0.6655], ["In", 0.75, 0.5, 0.3345]]}, "notes_on_the_results": {"doubts": ["In HSE06 the program warned of a possible lower state, with a gap or unpaired spins, though true metals can get that warning too. None was searched for.", "In r²SCAN its bands' parts of the mean Hall coefficient for equal paths nearly cancel, so unequal scattering could change even its sign."]}, "run_times": ["r²SCAN relaxation of the crystal, with a search for lower electronic states, in our DFT code (8 atoms): 185 s on 32 vCPUs (Intel Xeon).", "r²SCAN Fermi sheets at 295 K, with their orbits in a magnetic field, in our DFT code (8 atoms): 204 s on 16 vCPUs (AMD EPYC).", "r²SCAN Fermi sheets at 0 K, with their orbits in a magnetic field, in our DFT code, 2 runs (8 atoms): 55 to 98 s each on 16 vCPUs (Intel Xeon).", "PBEsol Fermi sheets at 295 K, with their orbits in a magnetic field, in our DFT code (8 atoms): 249 s on 16 vCPUs (Intel Xeon).", "LAK Fermi sheets at 295 K, with their orbits in a magnetic field, in our DFT code (8 atoms): 138 s on 16 vCPUs (AMD EPYC).", "HSE06 Fermi sheets at 295 K, with their orbits in a magnetic field, in our DFT code (8 atoms): 193 s on 16 vCPUs (Intel Xeon).", "r²SCAN with spin–orbit coupling Fermi sheets at 295 K, with their orbits in a magnetic field, in our DFT code, in which at least one calculation stopped for want of memory: 310 s on 16 vCPUs (Intel Xeon).", "r²SCAN with spin–orbit coupling Fermi sheets at 295 K, with their orbits in a magnetic field, in our DFT code (8 atoms): 112 s on 16 vCPUs (Intel Xeon).", "r²SCAN with spin–orbit coupling Fermi sheets at 295 K, for the sum over their triangles, in our DFT code, 2 runs (8 atoms): 148 to 942 s each on 16 vCPUs (Intel Xeon)."]}